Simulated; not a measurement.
{"formula": "YNiIn2", "space_group": "Cmcm", "property": "phonon-limited electrical resistivity", "method": {"name": "Harmonic phonons and their coupling to the electrons by linear response in r²SCAN, without spin–orbit coupling, and then the Boltzmann equation, whose result our own script scales to the converged plasma energy", "program": "dft", "known_error": "In our tests it gave 0.35 to 1.6 times the measured resistivities of 37 compounds, and typically 0.85 times."}, "notes": ["The mesh of phonons stands for a supercell 13 Å wide. The electrons' smearing of 0.4 eV, with which the phonons were calculated, can hide a weak charge-density wave. For the sums over the Fermi surface, the phonons and their coupling were interpolated onto a much denser mesh.", "The resistivity that is given without an axis is the inverse of the conductivity's mean over directions, the mean free path is a mean too, and the plasma energy a root mean square.", "In our tests on 20 superconductors, λ in r²SCAN was typically 1.5 times the value inferred from experiment."], "structure": {"cell": {"a": 4.311, "b": 10.467, "c": 7.3}, "sites": [["Y", "4c", 0, 0.0674, 0.25], ["Ni", "4c", 0, 0.7876, 0.25], ["In", "8f", 0, 0.3553, 0.0496]], "relaxed_in": "r²SCAN", "starting_structure": "a measured one from the Crystallography Open Database"}, "values": {"resistivity_300K_microohm_cm": 23, "resistivity_by_axis_300K_microohm_cm": {"a": 16, "b": 28, "c": 28}, "resistivity_rise_300K_percent_per_K": 0.35, "resistivity_77K_microohm_cm": 4.2, "resistivity_of_8nm_wire_along_best_of_three_axes_300K_microohm_cm": 29, "current_weighted_mean_free_path_300K_nm": 9.4, "drude_lifetime_300K_fs": 15, "electronic_thermal_conductivity_by_wiedemann_franz_300K_W_per_m_K": 32, "plasma_energy_eV": 3.7, "plasma_energy_by_axis_eV": {"a": 4.4, "b": 3.5, "c": 3.1}, "root_mean_square_fermi_speed_1e6_m_per_s": 0.52, "states_of_both_spins_at_fermi_level_per_eV_per_atom": 0.4, "electron_phonon_coupling_lambda": 0.26, "transport_electron_phonon_coupling": 0.27, "phonon_energy_below_which_half_of_the_transport_coupling_lies_meV": 13, "phonon_energy_below_which_half_of_the_resistivity_at_77K_lies_meV": 12}, "ground_state": {"method": "r²SCAN", "program": "dft", "energy_above_hull_meV_per_atom": 0, "magnetic_order": "none"}, "notes_on_the_results": {"notes": ["In μΩ cm, the resistivity is 1207 times the transport coupling, λ_tr, over the square of the plasma energy in eV, times 0.97 for how fully 300 K excites the phonons, and times 0.99 for the rest: the current favours the states that scatter least, and the bands change within kT of the Fermi level. The rise with temperature and the value at 77 K are by Ziman's formula, which at 77 K lay 10 to 80% above the full Boltzmann equation in our tests.", "The wire is a square one along a, the best of three directions at right angles, whose walls scatter every electron diffusely. Wires in other directions may differ: in our two tests on cubic metals, they gave up to 7% more in NiAl, and about twice as much in ReO₃.", "The mean free path isn't scaled to the converged plasma energy, and its convergence with the mesh for the Fermi surface wasn't checked. With an eighth of the points on the mesh for the Fermi surface, the resistivity comes out 2% higher, and changes by up to 3% along single directions, and the wire's differs by 2%. The full mesh's density of states is within 3% of the converged one. The phonons' own mesh wasn't refined. At q = (0, 0, 0.5), q = (0, 1, 0.5) and q = (0.5, 0.5, 0) in the reciprocal axes of the cell that is given, where a distortion would double the primitive cell, the phonons are merely interpolated, so an instability there could be missed."]}, "run_times": {"this_property": ["r²SCAN single point, 2 runs (8 atoms): 9 s (72 k-points) and 23 s (540 k-points) on 4 vCPUs (AMD EPYC).", "r²SCAN relaxation (8 atoms, 240 k-points, 2 steps): 9 s on 16 vCPUs (AMD EPYC).", "r²SCAN DFPT electron–phonon coupling with its ground state, Boltzmann resistivity and Eliashberg equations (8 atoms, 324 k-points, 12-point q-mesh, 6,144-point fine k- and q-mesh): 94 min on 60 vCPUs (Intel Xeon).", "Together these used 94 vCPU-hours."]}}